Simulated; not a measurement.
{"formula": "PrB6", "space_group": "Pm-3m", "property": "the gap and the moments in HISS, a hybrid with two range separations", "method": {"name": "a middle-range hybrid, starting from the crystal as relaxed in r²SCAN", "program": "dft", "run_in": "HISS", "in_general": "HISS has exact exchange only at middle range (Lucero et al., 2012). Spin–orbit coupling and zero-point motion are left out. Allowing for those, in our tests it usually beat HSE06 in main-group semiconductors above 1.5 eV (tetrahedral ones mostly within 0.3), copper and silver halides, and wide-gap ionic crystals, though there it stays too narrow. Narrower gaps were too wide, and transition-metal oxides' by up to 3 eV. The DFT code gives the levels and the moments, and our own scripts find the band edges among them.", "caveats": ["The 4f electrons of Pr are held in the core, so these bands lack their levels, some of which may really lie inside a gap.", "The authors of HISS fitted its three parameters partly to the band gaps of a small set of solids, and this crystal may have been among them.", "Our PAW files hold the 4f electrons of Pr in the core, as those of a trivalent ion, so its 4f moments and levels are left out unless a method treats that shell by name."]}, "notes": ["The DFT code calculated the crystal as relaxed in r²SCAN, with no atom moved, in HISS, which has exact exchange only at middle range, on PBE: at most 36%, where two electrons are 0.8 Å apart, and none where they meet or are far apart.", "The ground state has no moments and none were allowed here, so a gap that needs them would be missed.", "The 4f electrons of Pr are held in the core, so these bands lack their levels, some of which may really lie inside a gap."], "structure": {"cell": {"a": 4.141}, "sites": [["Pr", "1a", 0, 0, 0], ["B", "6f", 0.2001, 0.5, 0.5]], "relaxed_in": "r²SCAN", "starting_structure": "a measured one from the Crystallography Open Database"}, "values": {"band_gap_by_HISS_in_eV": 0, "excess_of_the_least_direct_gap_over_the_band_gap_by_HISS_in_eV": null}, "notes_on_the_results": {"notes": ["Band gap (HISS): none.", "Band gap (r²SCAN): none, so it is a metal. The density of states at the Fermi level, averaged over about 0.1 eV, is 0.10 per eV per atom."]}, "run_times": {"this_calculation": ["HISS single point (7 atoms, 256 k-points): 7 s on 16 vCPUs (AMD EPYC)."]}}